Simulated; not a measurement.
{"formula": "BiCr2SbO8", "space_group": "Cmmm", "property": "Mössbauer parameters", "of": {"nucleus": "121Sb"}, "method": {"name": "r²SCAN", "program": "dft", "known_error": "In our tests its isomer shifts missed 16 measured ones by 0.5 mm/s on average, and its quadrupole couplings missed 83 measured ones of various elements, three of them Sb's, by 10% in the median."}, "notes": ["Those differ slightly, which adds to the error of any difference between the runs, and can by itself fail a check.", "The parameters are for atoms at rest. Velocities are for the γ ray of 37.13 keV. They are calculated without the U, on the structure and in the magnetic order that r²SCAN+U gave. The coupling is eQVzz, for the ground level's tabulated quadrupole moment Q of −543 mb (Stone, IAEA, INDC(NDS)-0833, 2021).", "The hyperfine field rests on the calculated magnetic order, leaves out its orbital and dipolar parts, and isn't given as a value. At Sb in Pd₂MnSb it was 15% too large (Phys. Rev. C 13, OSTI 7362589).", "The isomer shift is against InSb, from the density at the nucleus by a straight line that is fitted to the measured shifts of 16 sites. In our tests that line put InSb itself at +0.47 mm/s, and not at zero. How well it ranks similar crystals hasn't been tested.", "Spin–orbit coupling is left out, which can move the gradients at and beside Bi and Sb. In our tests it moved some heavy elements' by next to nothing, and Bi's in Bi₂Se₃ by over half.", "The gradients are those of the magnetic state, whose order, uneven filling of the orbitals or slight distortion can give a site a gradient or an asymmetry that the structure's symmetry forbids.", "Where the asymmetry is near 1, the signs and Vzz's axis say little.", "The remaining notes are on the crystal's structure and ground state.", "In our tests on oxides, the gap in r²SCAN with a U missed measured ones by 0.5 eV on average, and was about as often too wide as too narrow.", "r²SCAN+U can choose the wrong magnetic order, or give one to a crystal that really has none."], "values": {"sites": {"Sb": {"isomer_shift_mm_per_s": 8.01, "quadrupole_coupling_mm_per_s": 2.75, "Vzz_1e21_V_per_m2": -6.28, "asymmetry": 0.93, "Vzz_axis": "along a (towards a neighbouring O)", "contact_hyperfine_field_T": null}}}, "structure": {"cell": {"a": 6.468, "b": 6.606, "c": 6.329}, "sites": [["Bi", "2a", 0, 0, 0], ["Cr", "4l", 0, 0.5, 0.2571], ["Sb", "2d", 0, 0, 0.5], ["O", "4g", 0.3175, 0, 0], ["O", "4h", 0.305, 0, 0.5], ["O", "8n", 0, 0.1995, 0.2634]], "relaxed_in": "r²SCAN+U (U = 1 eV on Cr)", "starting_structure": "a calculated one from the Alexandria database"}, "ground_state": {"method": "r²SCAN+U", "program": "dft", "energy_above_hull_meV_per_atom": 77, "magnetic_order": "antiferromagnetic"}, "notes_on_the_results": {"notes": ["At Sb the calculation gives a contact hyperfine field of zero.", "By Löwdin's projections, Sb's valence shell holds 1.00 s and 1.75 p electrons, of which the p orbital along the axis of Vzz holds 0.60 electrons, and the two across it 0.58 each on average. These counts move charge from anions to cations, so they compare only between sites with like neighbours, and to about 0.03 electron. In our tests an imbalance of under 0.2 electron followed the gradient poorly. In a few test crystals an s electron was worth about −19 mm/s of shift, and a p electron +1."]}, "run_times": {"this_property": ["r²SCAN single point (24 atoms, 32 k-points, spin-polarised): 17 s on 4 vCPUs (AMD EPYC).", "r²SCAN single point (24 atoms, 128 k-points, spin-polarised): 16 s on 16 vCPUs (AMD EPYC).", "r²SCAN single point with electric field gradients (24 atoms, 128 k-points, spin-polarised): 17 s on 16 vCPUs (AMD EPYC).", "r²SCAN single point (24 atoms, 128 k-points, spin-polarised): 25 s on 16 vCPUs (AMD EPYC).", "Together these used 17 vCPU-minutes."]}}